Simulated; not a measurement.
{"material": "PtSSe on ZrS₂", "family": "stacked monolayers of transition-metal dichalcogenides", "design": {"first": "ZrS2", "second": "PtSSe"}, "what": "The band offsets of one monolayer on another. The barrier for an electron is the second sheet's conduction edge less the first's, and for a hole the first's valence edge less the second's. Where a sheet's two faces are of different elements, the one named last faces the other sheet. A polar sheet's free structure may be given either way up. No sheet's stability was tested. Structures are Cartesian, in Å.", "method": "Each free sheet is relaxed in r²SCAN+rVV10 within its structure type, after a rough relaxation in PBEsol. Its band edges against the vacuum are HSE06's, with r²SCAN's shift by spin–orbit coupling. A slightly strained common cell, relaxed in r²SCAN+rVV10, adds the dipole that joining makes. It stands for a twisted or incommensurate stack, on which the spacing and binding depend. The sheets' mixing of states and screening of each other are left out, as are excitons, and an alloy is one ordered cell. All is in VASP, without spin polarisation.", "check_against_measurements": {"summary": "Five measured barriers for electrons, all between dichalcogenides of Mo, W or Pt, were missed by 0.07 eV on average, and the difference between two that share a sheet by 0.13 eV, against 0.29 for predicting no change. Three are differences of excitons' energies that neglect their binding, so are probably too small (Baranowski 2017, Catanzaro 2023, Zhao 2024), one is converted from a valence offset (Li 2021, with Goryca 2019's gaps), and the only one from tunnelling spectra was missed by 0.26 eV (Zhang 2025). No polar sheet, no sheet of Zr, Hf or Pd, and no gap or binding energy was checked.", "properties": {"barrier for electrons": {"bar": "missed, with only five measured junctions and four independent changes, where it asks for six of each (their error in a change was 0.13 eV, against 0.29 for predicting none)", "least_change_taken_as_resolved": "0.3 eV"}}, "failed": {"barrier for holes": "an error in a change of 1.12 eV, against a bar of 0.35 and 1.07 for predicting no change, mostly through three doubtful measurements among nine"}}, "first": {"name": "ZrS2", "formula": "ZrS2", "structure_type": "octahedra, like CdI₂", "edges_against_the_facing_vacuum_eV": {"r2SCAN": {"valence": -6.782, "conduction": -5.244}, "HSE06": {"valence": -7.099, "conduction": -5.074}, "HSE06_with_spin_orbit_shift": {"valence": -7.056, "conduction": -5.076}}, "edges_in_this_cell's_zone": ["Γ", "M"], "gap_eV": 1.981, "least_direct_gap_eV": 2.562, "vacuum_rise_from_far_to_facing_side_eV": -0.0, "before_relaxing": {"symbols": ["S", "Zr", "S"], "cell": [[3.6751, 0.0, 0.0], [-1.83755, 3.18273, 0.0], [0.0, 0.0, 16.900193]], "positions": [[-0.0, 2.12182, 7.0], [0.0, 0.0, 8.450097], [1.83755, 1.06091, 9.900193]]}, "relaxed": {"symbols": ["S", "Zr", "S"], "cell": [[3.678316, 0.0, 0.0], [-1.839158, 3.185515, 0.0], [0.0, 0.0, 16.88292]], "positions": [[-0.0, 2.123677, 7.0], [-0.0, 0.0, 8.44146], [1.839158, 1.061838, 9.88292]]}}, "second": {"name": "PtSSe", "formula": "PtSeS", "structure_type": "octahedra, like CdI₂", "edges_against_the_facing_vacuum_eV": {"r2SCAN": {"valence": -5.9, "conduction": -4.115}, "HSE06": {"valence": -6.179, "conduction": -3.911}, "HSE06_with_spin_orbit_shift": {"valence": -6.042, "conduction": -3.931}}, "edges_in_this_cell's_zone": ["Γ", "0.45 Å⁻¹ from Γ"], "gap_eV": 2.111, "least_direct_gap_eV": 2.29, "vacuum_rise_from_far_to_facing_side_eV": -0.744, "before_relaxing": {"symbols": ["S", "Pt", "Se"], "cell": [[3.4463, 0.0, 0.0], [-1.72315, 2.984583, 0.0], [0.0, 0.0, 16.970596]], "positions": [[-0.0, 1.989722, 7.0], [0.0, 0.0, 8.359818], [1.72315, 0.994861, 9.970596]]}, "relaxed": {"symbols": ["S", "Pt", "Se"], "cell": [[3.606292, 0.0, 0.0], [-1.803146, 3.12314, 0.0], [0.0, 0.0, 16.576884]], "positions": [[-0.0, 2.082093, 7.0], [-0.0, 0.0, 8.224162], [1.803146, 1.041047, 9.576884]]}}, "alignment": "type II, with electrons in ZrS₂ and holes in PtSSe, 1.08 eV apart", "barriers_from_first_into_second_eV": {"electron": 1.034, "hole": -0.903}, "stack": {"principal_strains": [[-0.0097, -0.0097], [0.01, 0.01]], "spacing_A": 3.365, "rigid_binding_meV_per_A2": 14.56, "rise_of_second_sheet_by_the_dipole_eV": -0.111, "before_relaxing": {"symbols": ["S", "Zr", "S", "S", "Zr", "S", "S", "Zr", "S", "S", "Zr", "S", "S", "Zr", "S", "S", "Zr", "S", "S", "Zr", "S", "S", "Pt", "Se", "S", "Pt", "Se", "S", "Pt", "Se", "S", "Pt", "Se", "S", "Pt", "Se", "S", "Pt", "Se", "S", "Pt", "Se"], "cell": [[9.637101, 0.0, 0.0], [-4.818551, 8.345974, 0.0], [0.0, 0.0, 22.798804]], "positions": [[4.130186, 0.794855, 7.0], [6.195279, 1.192282, 8.44146], [4.818551, 2.781992, 9.88292], [3.441821, 4.371701, 7.0], [5.506915, 4.769128, 8.44146], [4.130186, 6.358838, 9.88292], [0.688364, 1.987137, 7.0], [2.753457, 2.384564, 8.44146], [1.376729, 3.974274, 9.88292], [2.753456, 7.948547, 7.0], [0.0, 0.0, 8.44146], [8.260373, 1.589709, 9.88292], [-1e-06, 5.563983, 7.0], [2.065093, 5.96141, 8.44146], [0.688364, 7.55112, 9.88292], [6.883643, 3.179419, 7.0], [-0.688365, 3.576846, 8.44146], [-2.065093, 5.166556, 9.88292], [-3.441823, 6.756265, 7.0], [-1.376729, 7.153692, 8.44146], [2.065093, 0.397427, 9.88292], [5.816915, 0.964855, 15.798804], [7.193643, 2.554564, 14.574642], [5.12855, 2.951991, 13.22192], [3.063457, 3.349419, 15.798804], [4.440186, 4.939128, 14.574642], [2.375092, 5.336555, 13.22192], [-2.443458, 8.118547, 15.798804], [3.751822, 1.362282, 14.574642], [1.686728, 1.759709, 13.22192], [0.31, 5.733983, 15.798804], [1.686728, 7.323692, 14.574642], [-0.378365, 7.721119, 13.22192], [-0.378364, 2.157137, 15.798804], [0.998364, 3.746846, 14.574642], [-1.066729, 4.144273, 13.22192], [3.751822, 6.926265, 15.798804], [0.31, 0.17, 14.574642], [7.882008, 0.567427, 13.22192], [6.505279, 4.541701, 15.798804], [-1.755094, 6.13141, 14.574642], [5.816914, 6.528837, 13.22192]]}, "relaxed": {"symbols": ["S", "Zr", "S", "S", "Zr", "S", "S", "Zr", "S", "S", "Zr", "S", "S", "Zr", "S", "S", "Zr", "S", "S", "Zr", "S", "S", "Pt", "Se", "S", "Pt", "Se", "S", "Pt", "Se", "S", "Pt", "Se", "S", "Pt", "Se", "S", "Pt", "Se", "S", "Pt", "Se"], "cell": [[9.637101, 0.0, 0.0], [-4.818551, 8.345974, 0.0], [0.0, 0.0, 22.821625]], "positions": [[4.129982, 0.792666, 7.0], [6.194492, 1.191345, 8.456908], [4.816363, 2.780761, 9.905345], [3.439591, 4.372992, 7.000097], [5.50802, 4.769388, 8.457309], [4.129154, 6.359757, 9.921398], [0.690186, 1.986308, 7.001157], [2.753133, 2.385963, 8.457], [1.376525, 3.971123, 9.92147], [2.754415, 7.950254, 7.001155], [1e-05, -0.000101, 8.458803], [8.262157, 1.593367, 9.915601], [-0.000158, 5.563633, 7.002442], [2.065129, 5.961613, 8.456843], [0.69335, 7.552758, 9.915318], [6.8849, 3.181029, 7.000144], [-0.688452, 3.57614, 8.456572], [-2.069598, 5.169021, 9.919324], [-3.443893, 6.755771, 7.00084], [-1.377546, 7.154233, 8.457083], [2.065535, 0.393521, 9.919629], [5.817691, 0.964632, 15.821021], [7.194603, 2.554829, 14.613842], [5.131112, 2.953811, 13.291946], [3.064316, 3.35013, 15.821625], [4.439829, 4.940268, 14.612014], [2.374046, 5.337054, 13.278854], [-2.44347, 8.117886, 15.818713], [3.751259, 1.362081, 14.613158], [1.68494, 1.76413, 13.280346], [0.309665, 5.733005, 15.820339], [1.686172, 7.322768, 14.61258], [-0.382668, 7.720922, 13.282491], [-0.377389, 2.156071, 15.819202], [0.998812, 3.747642, 14.61312], [-1.063258, 4.142508, 13.279332], [3.751334, 6.926829, 15.818459], [0.310564, 0.169726, 14.609779], [7.879669, 0.562527, 13.283386], [6.505834, 4.541381, 15.820757], [-1.755209, 6.130912, 14.61142], [5.819852, 6.528832, 13.277336]]}}, "run_times": ["r²SCAN+rVV10 relaxation of a free sheet in VASP, on 9×9 k-points, 2 runs (3 atoms): 298 to 334 s each on 16 vCPUs (Intel Xeon).", "r²SCAN and HSE06 bands of a free sheet in VASP, on 12×12 k-points (3 atoms): 104 s on 16 vCPUs (Intel Xeon).", "r²SCAN bands of a free sheet with spin–orbit coupling in VASP, on 24×24 k-points (3 atoms): 201 s on 16 vCPUs (AMD EPYC).", "r²SCAN and HSE06 bands of a free sheet in VASP, on 18×18 k-points (3 atoms): 274 s on 16 vCPUs (AMD EPYC).", "r²SCAN bands of a free sheet with spin–orbit coupling in VASP, on 36×36 k-points (3 atoms): 374 s on 16 vCPUs (Intel Xeon).", "r²SCAN+rVV10 search for the stack's spacing in VASP, on 3×3 k-points (42 atoms): 434 s on 16 vCPUs (AMD EPYC).", "r²SCAN+rVV10 relaxation of the stack in VASP, on 3×3 k-points (42 atoms): 1,147 s on 16 vCPUs (AMD EPYC).", "r²SCAN+rVV10 energy and dipole of the stack in VASP, on 3×3 k-points (42 atoms): 281 s on 16 vCPUs (AMD EPYC).", "r²SCAN+rVV10 energy and dipole of the stack's lower sheet in VASP, on 3×3 k-points (21 atoms): 353 s on 16 vCPUs (AMD EPYC).", "r²SCAN+rVV10 energy and dipole of the stack's upper sheet in VASP, on 3×3 k-points (21 atoms): 267 s on 16 vCPUs (AMD EPYC)."]}